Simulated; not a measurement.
{"subject": "Diffusion of Sc along the Σ5 (210)[001] symmetric tilt boundary of Ir (fcc)", "series": ["Solutes and the host's own atoms diffusing along the Σ5 (210)[001] symmetric tilt boundary of Ir (fcc), in which the moving element changes", "Diffusion of Sc along grain boundaries of Ir (fcc), in which the boundary changes", "Diffusion of Sc along the Σ5 (210)[001] symmetric tilt boundary of metals, in which the host changes"], "method": "Plane-wave PAW r²SCAN, at a cutoff of 570 eV, with no spin–orbit coupling, zero-point energy, tunnelling or entropy. The periodic cell has 150 sites and one defect, 8.6 Å from its images. Its size is fixed, as are the atoms at its second boundary, 13.3 Å away. The perfect crystal's cell has 108 sites, and meshes that are about as dense. A learned potential proposed the defect's forms and the hops between them, some of several atoms at once, within about 4.5 Å of the boundary. An optimiser of ours then relaxed on r²SCAN's forces the forms that might be lowest, and the forms and saddles of the lowest routes, aiming at 0.03 eV/Å, on 5 k-points and with a Gaussian smearing of 0.25 eV. Those runs had no spin. It passed by those of the host's hops that the potential, corrected by the case's DFT results, put about 0.3 eV or more under their route's top. Hops in which atoms pass from site to site in a ring round the cell were left out. Each relaxed hop was traced from end to end, in steps that move no atom by more than about 1 Å, so a short one may have no points but its ends and its top. No frequencies were calculated. Each energy is a single point on 25 k-points, with a search for lower electronic states, extrapolated from a smearing of 0.15 eV. There the program solves a few k-points and interpolates to the rest, and the search's trials take a coarser mesh. The other methods are such single points on r²SCAN's deciding structures, on 25 k-points, scaled to their own volume of Ir: PBEsol (330 eV, lengths × 0.9959) and RPBE (330 eV, lengths × 1.011). Lengths, charges and moments are r²SCAN's. A route is a chain of hops that carries Sc on without end, at least partly along the named direction, and its migration barrier is its highest point over that defect's lowest form. A guest and its vacancy or extra atom travel together, within about half the cell's width, so routes on which they part are left out. Each activation energy counts from the lowest state in its own cell, so where the boundary binds the mover it can have a higher one than the crystal and still carry more. An activation energy adds the cost of forming that defect from the lowest state of Sc in the same cell, with the host's atoms taken from or given to the perfect crystal.", "known_errors": "In random cases without a gap, a second search, twice as hard and on another potential, changed the easiest direction's value by 0.03 eV on average (2% of the mean value), and by over 0.1 eV in 4 of 32, and the other direction's by 0.02 eV on average (1% of the mean value), and by over 0.1 eV in 3 of 32. In tests, mostly of metals' grain boundaries, a new search in a cell of about twice the area changed the easiest direction's value by 0.15 eV on average (8% of the mean value), and by over 0.1 eV in 7 of 12, and the other direction's by 0.13 eV on average (6% of the mean value), and by over 0.1 eV in 3 of 11. One ordered boundary or interface at 0 K isn't a real one, which is more disordered and has many routes.", "lab_check": "This sort missed its lab check, of activation energies in metals. Differences between guests in one metal were off by 0.41 eV, or 148% of their measured size. Differences between metals' self-diffusion were off by 0.50 eV, or 54% of their measured size. Most guests' measurements are of the triple product, which includes segregation, and were compared with the route's top over the guest in the perfect crystal. The median of three of our higher-energy boundaries stood for a polycrystal. Each was taken in its easiest direction, though a real polycrystal needs the harder ones too.", "clean_boundary": {"method": "r²SCAN", "crystal": "fcc", "sigma": 5, "disorientation_deg": 36.87, "energy_J_m2": 1.634, "excess_volume_A": 0.4, "work_of_separation_J_m2": 5.07, "roomiest_hole_radius_A": 2.25, "roomiest_hole_radius_in_the_bulk_A": 1.92, "repeat_in_coincidence_cells": 1, "found_by": "A search of 5,099 trials on interatomic potentials, ranked by the learned PET-MAD, varied the grains' slide, the boundary's number of atoms and its repeat, at the crystal's composition. r²SCAN relaxed the lowest candidates, and this is the lowest of those that ended soundly, or the simplest that ties with it."}, "doubts": ["Some of these results are doubtful; see the notes after them."], "in_the_perfect_crystal": [{"defect": "Sc on a site", "searched": {"PET-MAD": {"starts": 5, "forms": 1}, "r²SCAN": {"forms": 1}}, "forms": [{"form": "A", "Sc": {"neighbours_A": {"Ir": [2.74, 2.74, 2.74, 2.74, 2.74, 2.74, 2.74, 2.74, 2.74, 2.74, 2.74, 2.74]}, "next_atom_beyond_those_A": 3.83, "Voronoi_volume_A3": 14.5, "from_the_nearest_Ir_site_A": 0.0, "Bader_charge_e": 1.6}, "over_the_lowest_form_eV": {"r²SCAN": 0.0}}], "lowest_form_over_the_lowest_state_of_Sc_here_eV": {"r²SCAN": 0.0, "PBEsol": 0.0, "RPBE": 0.0}}, {"defect": "Sc in place of Ir, with one Ir vacancy", "searched": {"PET-MAD": {"starts": 20, "forms": 6, "paths": 14}, "r²SCAN": {"forms": 5, "paths": 2, "further_tops_looked_at": 1}}, "forms": [{"form": "A", "Sc": {"neighbours_A": {"Ir": [2.72, 2.72, 2.72, 2.72, 2.74, 2.74, 2.76, 2.76, 2.76, 2.76, 2.76, 2.8]}, "next_atom_beyond_those_A": 3.79, "Voronoi_volume_A3": 14.6, "from_the_nearest_Ir_site_A": 0.05, "Bader_charge_e": 1.61}, "emptiest_Ir_site_before_it_was_emptied": {"neighbours_A": {"Ir": [2.72, 2.72, 2.72, 2.72, 2.72, 2.72, 2.72, 2.72, 2.72, 2.72, 2.72, 2.72]}, "next_atom_beyond_those_A": 3.84, "Voronoi_volume_A3": 14.2}, "nearest_atom_to_that_site_now_A": 2.63, "Sc_to_that_A": 5.38, "over_the_lowest_form_eV": {"r²SCAN": 0.0}}, {"form": "B", "Sc": {"neighbours_A": {"Ir": [2.74, 2.74, 2.74, 2.74, 2.74, 2.74, 2.74, 2.74, 2.74, 2.74, 2.74, 2.74]}, "next_atom_beyond_those_A": 3.83, "Voronoi_volume_A3": 14.5, "from_the_nearest_Ir_site_A": 0.0, "Bader_charge_e": 1.6}, "emptiest_Ir_site_before_it_was_emptied": {"neighbours_A": {"Ir": [2.72, 2.72, 2.72, 2.72, 2.72, 2.72, 2.72, 2.72, 2.72, 2.72, 2.72, 2.72]}, "next_atom_beyond_those_A": 3.84, "Voronoi_volume_A3": 14.2}, "nearest_atom_to_that_site_now_A": 2.66, "Sc_to_that_A": 7.19, "over_the_lowest_form_eV": {"r²SCAN": 0.09}}, {"form": "C", "Sc": {"neighbours_A": {"Ir": [2.69, 2.69, 2.69, 2.69, 2.73, 2.73, 2.81, 2.81, 2.81, 2.81, 2.88]}, "next_atom_beyond_those_A": 3.66, "Voronoi_volume_A3": 16.2, "from_the_nearest_Ir_site_A": 0.18, "Bader_charge_e": 1.63}, "emptiest_Ir_site_before_it_was_emptied": {"neighbours_A": {"Ir": [2.72, 2.72, 2.72, 2.72, 2.72, 2.72, 2.72, 2.72, 2.72, 2.72, 2.72, 2.72]}, "next_atom_beyond_those_A": 3.84, "Voronoi_volume_A3": 14.2}, "nearest_atom_to_that_site_now_A": 2.54, "Sc_to_that_A": 2.54, "over_the_lowest_form_eV": {"r²SCAN": 0.14}}, {"form": "D", "Sc": {"neighbours_A": {"Ir": [2.73, 2.73, 2.74, 2.74, 2.74, 2.74, 2.74, 2.74, 2.74, 2.74, 2.76, 2.76]}, "next_atom_beyond_those_A": 3.83, "Voronoi_volume_A3": 14.5, "from_the_nearest_Ir_site_A": 0.01, "Bader_charge_e": 1.6}, "emptiest_Ir_site_before_it_was_emptied": {"neighbours_A": {"Ir": [2.72, 2.72, 2.72, 2.72, 2.72, 2.72, 2.72, 2.72, 2.72, 2.72, 2.72, 2.72]}, "next_atom_beyond_those_A": 3.84, "Voronoi_volume_A3": 14.2}, "nearest_atom_to_that_site_now_A": 2.67, "Sc_to_that_A": 4.7, "over_the_lowest_form_eV": {"r²SCAN": 0.23}}], "lowest_form_over_the_lowest_state_of_Sc_here_eV": {"r²SCAN": 1.53, "PBEsol": 1.79, "RPBE": 1.45}, "main_hops": [{"hop": 1, "between_forms": ["C", "C"], "atoms_that_move_A": [["Sc", 2.37]], "Sc_at_the_top": {"neighbours_A": {"Ir": [2.5, 2.51, 2.51, 2.51]}, "next_atom_beyond_those_A": 2.99, "Voronoi_volume_A3": 18.2, "Bader_charge_e": 1.63}, "top_over_its_two_ends_eV": {"r²SCAN": [1.13, 1.13]}, "top_over_the_lowest_form_eV": {"r²SCAN": 1.27}}, {"hop": 2, "between_forms": ["C", "D"], "atoms_that_move_A": [["Ir", 2.63]], "Ir_at_the_top": {"neighbours_A": {"Ir": [2.47, 2.48, 2.5, 2.52, 2.83, 2.93, 2.94, 3.0]}, "next_atom_beyond_those_A": 3.43, "Voronoi_volume_A3": 17.8, "Bader_charge_e": 0.04}, "top_over_its_two_ends_eV": {"r²SCAN": [2.51, 2.43]}, "top_over_the_lowest_form_eV": {"r²SCAN": 2.66}}], "lowest_route_in_any_direction": {"hops_in_a_repeat": 7, "repeat_A": 2.72, "highest_hop": 2, "migration_barrier_eV": {"r²SCAN": 2.66, "PBEsol": 2.76, "RPBE": 2.46}}}, {"defect": "Sc as an interstitial, or on a site beside an interstitial Ir atom", "not_calculated": "The learned potential put this defect's forms, and any routes that it found, over 1 eV above another's."}], "at_the_boundary": [{"defect": "Sc on a site", "searched": {"PET-MAD": {"starts": 26, "forms": 10}, "r²SCAN": {"forms": 1}}, "forms": [{"form": "A", "Sc": {"height_A": 0.03, "neighbours_A": {"Ir": [2.86, 2.86, 2.86, 2.86, 2.86, 2.87, 2.88, 2.88, 2.89, 2.89, 2.9, 2.9]}, "next_atom_beyond_those_A": 3.81, "Voronoi_volume_A3": 17.5, "from_the_nearest_Ir_site_A": 0.03, "Bader_charge_e": 1.68}, "over_the_lowest_form_eV": {"r²SCAN": 0.0}}], "lowest_form_over_the_lowest_state_of_Sc_here_eV": {"r²SCAN": 0.0, "PBEsol": 0.0, "RPBE": 0.0}}, {"defect": "Sc in place of Ir, with one Ir vacancy", "searched": {"PET-MAD": {"starts": 224, "forms": 229, "paths": 1189}, "r²SCAN": {"forms": 22, "paths": 16, "further_tops_looked_at": 39}}, "forms": [{"form": "A", "Sc": {"height_A": 0.03, "neighbours_A": {"Ir": [2.73, 2.74, 2.74]}, "next_atom_beyond_those_A": 3.12, "Voronoi_volume_A3": 20.7, "from_the_nearest_Ir_site_A": 1.2, "Bader_charge_e": 1.75}, "emptiest_Ir_site_before_it_was_emptied": {"height_A": 1.23, "neighbours_A": {"Ir": [2.41, 2.62, 2.62, 2.63, 2.64, 2.69, 2.69, 2.81, 2.87, 2.87]}, "next_atom_beyond_those_A": 3.68, "Voronoi_volume_A3": 15.0}, "nearest_atom_to_that_site_now_A": 1.21, "Sc_to_that_A": 1.21, "over_the_lowest_form_eV": {"r²SCAN": 0.0}}, {"form": "B", "Sc": {"height_A": 1.4, "neighbours_A": {"Ir": [2.7, 2.76, 2.79, 2.81, 2.88, 2.94, 2.95, 2.95, 3.08, 3.09, 3.17]}, "next_atom_beyond_those_A": 3.43, "Voronoi_volume_A3": 18.5, "from_the_nearest_Ir_site_A": 0.45, "Bader_charge_e": 1.7}, "emptiest_Ir_site_before_it_was_emptied": {"height_A": 1.17, "neighbours_A": {"Ir": [2.41, 2.62, 2.62, 2.62, 2.64, 2.69, 2.69, 2.83, 2.85, 2.85]}, "next_atom_beyond_those_A": 3.68, "Voronoi_volume_A3": 14.9}, "nearest_atom_to_that_site_now_A": 1.84, "Sc_to_that_A": 2.58, "host_atoms_well_off_their_sites": 1, "over_the_lowest_form_eV": {"r²SCAN": 1.24}}, {"form": "C", "Sc": {"height_A": 1.61, "neighbours_A": {"Ir": [2.63, 2.72, 2.76, 2.81, 2.82, 2.83, 2.86, 2.86, 2.95, 2.98]}, "next_atom_beyond_those_A": 3.46, "Voronoi_volume_A3": 18.0, "from_the_nearest_Ir_site_A": 0.25, "Bader_charge_e": 1.66}, "emptiest_Ir_site_before_it_was_emptied": {"height_A": 2.75, "neighbours_A": {"Ir": [2.62, 2.62, 2.71, 2.71, 2.71, 2.72, 2.74, 2.74, 2.74, 2.74, 2.74, 2.92]}, "next_atom_beyond_those_A": 3.82, "Voronoi_volume_A3": 14.3}, "nearest_atom_to_that_site_now_A": 2.45, "Sc_to_that_A": 2.75, "over_the_lowest_form_eV": {"r²SCAN": 1.53}}, {"form": "D", "Sc": {"height_A": 1.67, "neighbours_A": {"Ir": [2.65, 2.65, 2.81, 2.82, 2.82, 2.88, 2.88, 2.89, 2.89, 3.0]}, "next_atom_beyond_those_A": 3.45, "Voronoi_volume_A3": 17.9, "from_the_nearest_Ir_site_A": 0.3, "Bader_charge_e": 1.67}, "emptiest_Ir_site_before_it_was_emptied": {"height_A": 2.81, "neighbours_A": {"Ir": [2.62, 2.62, 2.71, 2.71, 2.71, 2.72, 2.73, 2.74, 2.74, 2.74, 2.74, 2.94]}, "next_atom_beyond_those_A": 3.82, "Voronoi_volume_A3": 14.3}, "nearest_atom_to_that_site_now_A": 2.63, "Sc_to_that_A": 2.64, "over_the_lowest_form_eV": {"r²SCAN": 1.59}}, {"form": "E", "Sc": {"height_A": 2.51, "neighbours_A": {"Ir": [2.6, 2.7, 2.71, 2.73, 2.73, 2.81, 2.83, 2.87, 2.95, 2.99, 3.05]}, "next_atom_beyond_those_A": 3.5, "Voronoi_volume_A3": 17.2, "from_the_nearest_Ir_site_A": 0.37, "Bader_charge_e": 1.65}, "emptiest_Ir_site_before_it_was_emptied": {"height_A": 1.84, "neighbours_A": {"Ir": [2.62, 2.69, 2.69, 2.74, 2.74, 2.74, 2.75, 2.77, 2.77, 2.8, 2.8]}, "next_atom_beyond_those_A": 3.74, "Voronoi_volume_A3": 15.5}, "nearest_atom_to_that_site_now_A": 2.39, "Sc_to_that_A": 2.39, "over_the_lowest_form_eV": {"r²SCAN": 1.8}}, {"form": "F", "Sc": {"height_A": 2.62, "neighbours_A": {"Ir": [2.62, 2.62, 2.75, 2.75, 2.79, 2.79, 2.85, 2.87, 2.87, 2.89, 2.91]}, "next_atom_beyond_those_A": 3.74, "Voronoi_volume_A3": 17.0, "from_the_nearest_Ir_site_A": 0.24, "Bader_charge_e": 1.64}, "emptiest_Ir_site_before_it_was_emptied": {"height_A": 1.9, "neighbours_A": {"Ir": [2.63, 2.69, 2.69, 2.73, 2.74, 2.74, 2.75, 2.77, 2.77, 2.8, 2.8]}, "next_atom_beyond_those_A": 3.74, "Voronoi_volume_A3": 15.5}, "nearest_atom_to_that_site_now_A": 2.54, "Sc_to_that_A": 2.54, "over_the_lowest_form_eV": {"r²SCAN": 1.93}}, {"form": "G", "Sc": {"height_A": 1.28, "neighbours_A": {"Ir": [2.65, 2.68, 2.7, 2.74, 2.78, 2.88, 2.9, 2.99, 3.15, 3.15, 3.2, 3.28, 3.29]}, "next_atom_beyond_those_A": 3.54, "Voronoi_volume_A3": 17.4, "from_the_nearest_Ir_site_A": 0.68, "Bader_charge_e": 1.67}, "emptiest_Ir_site_before_it_was_emptied": {"height_A": 2.75, "neighbours_A": {"Ir": [2.62, 2.62, 2.71, 2.71, 2.71, 2.72, 2.74, 2.74, 2.74, 2.74, 2.74, 2.92]}, "next_atom_beyond_those_A": 3.82, "Voronoi_volume_A3": 14.3}, "nearest_atom_to_that_site_now_A": 2.13, "Sc_to_that_A": 3.3, "host_atoms_well_off_their_sites": 1, "over_the_lowest_form_eV": {"r²SCAN": 2.02}}, {"form": "H", "Sc": {"height_A": 2.68, "neighbours_A": {"Ir": [2.64, 2.65, 2.73, 2.73, 2.75, 2.75, 2.79, 2.8, 2.8, 2.81, 2.86, 2.91]}, "next_atom_beyond_those_A": 3.69, "Voronoi_volume_A3": 15.0, "from_the_nearest_Ir_site_A": 0.14, "Bader_charge_e": 1.61}, "emptiest_Ir_site_before_it_was_emptied": {"height_A": 0.02, "neighbours_A": {"Ir": [2.8, 2.8, 2.8, 2.8, 2.81, 2.83, 2.85, 2.85, 2.87, 2.87, 2.92, 2.94]}, "next_atom_beyond_those_A": 3.84, "Voronoi_volume_A3": 16.9}, "nearest_atom_to_that_site_now_A": 2.74, "Sc_to_that_A": 4.7, "over_the_lowest_form_eV": {"r²SCAN": 2.06}}], "lowest_form_over_the_lowest_state_of_Sc_here_eV": {"r²SCAN": 0.42, "PBEsol": 0.48, "RPBE": 0.39}, "main_hops": [{"hop": 1, "between_forms": ["E", "C"], "atoms_that_move_A": [["Sc", 2.39]], "Sc_at_the_top": {"height_A": 2.05, "neighbours_A": {"Ir": [2.55, 2.6, 2.61, 2.65]}, "next_atom_beyond_those_A": 2.92, "Voronoi_volume_A3": 19.5, "Bader_charge_e": 1.67}, "top_over_its_two_ends_eV": {"r²SCAN": [0.58, 0.84]}, "top_over_the_lowest_form_eV": {"r²SCAN": 2.37}}, {"hop": 2, "between_forms": ["one that isn't listed", "E"], "atoms_that_move_A": [["Ir", 2.69]], "Ir_at_the_top": {"height_A": 1.13, "neighbours_A": {"Ir": [2.49, 2.54, 2.59, 2.6, 2.77, 3.0, 3.04], "Sc": [3.1]}, "next_atom_beyond_those_A": 3.34, "Voronoi_volume_A3": 18.6, "Bader_charge_e": -0.05}, "top_over_the_lowest_form_eV": {"r²SCAN": 2.46}}, {"hop": 3, "between_forms": ["B", "G"], "atoms_that_move_A": [["Ir", 2.06]], "Ir_at_the_top": {"height_A": 1.9, "neighbours_A": {"Ir": [2.55, 2.59, 2.64, 2.78, 2.79, 2.88, 3.06, 3.1], "Sc": [2.66]}, "next_atom_beyond_those_A": 3.31, "Voronoi_volume_A3": 17.4, "Bader_charge_e": -0.18}, "top_over_its_two_ends_eV": {"r²SCAN": [1.27, 0.49]}, "top_over_the_lowest_form_eV": {"r²SCAN": 2.51}}, {"hop": 4, "between_forms": ["F", "D"], "atoms_that_move_A": [["Sc", 2.42]], "Sc_at_the_top": {"height_A": 2.13, "neighbours_A": {"Ir": [2.49, 2.49, 2.62, 2.62]}, "next_atom_beyond_those_A": 3.11, "Voronoi_volume_A3": 20.5, "Bader_charge_e": 1.67}, "top_over_its_two_ends_eV": {"r²SCAN": [0.99, 1.32]}, "top_over_the_lowest_form_eV": {"r²SCAN": 2.91}}, {"hop": 5, "between_forms": ["one that isn't listed", "one that isn't listed"], "atoms_that_move_A": [["Ir", 2.01]], "Ir_at_the_top": {"height_A": 1.13, "neighbours_A": {"Ir": [2.45, 2.5, 2.57, 2.59, 2.75, 3.01, 3.01]}, "next_atom_beyond_those_A": 3.22, "Voronoi_volume_A3": 18.3, "Bader_charge_e": 0.05}, "top_over_the_lowest_form_eV": {"r²SCAN": 2.96}}, {"hop": 6, "between_forms": ["H", "F"], "atoms_that_move_A": [["Ir", 2.85]], "Ir_at_the_top": {"height_A": 0.76, "neighbours_A": {"Ir": [2.56, 2.6, 2.65, 2.7, 2.8, 2.87]}, "next_atom_beyond_those_A": 3.2, "Voronoi_volume_A3": 20.1, "Bader_charge_e": -0.01}, "top_over_its_two_ends_eV": {"r²SCAN": [1.0, 1.13]}, "top_over_the_lowest_form_eV": {"r²SCAN": 3.05}}], "lowest_route_along_[001]": {"hops_in_a_repeat": 10, "repeat_A": {"[001]": 3.84, "[1-20]": 0.0}, "highest_hop": 3, "migration_barrier_eV": {"r²SCAN": 2.51, "PBEsol": 2.62, "RPBE": 2.34}}, "lowest_route_along_[1-20]": {"hops_in_a_repeat": 16, "repeat_A": {"[001]": 1.92, "[1-20]": 4.3}, "highest_hop": 6, "migration_barrier_eV": {"r²SCAN": 3.05, "PBEsol": 3.35, "RPBE": 2.85}}}, {"defect": "Sc as an interstitial, or on a site beside an interstitial Ir atom", "searched": {"PET-MAD": {"starts": 148, "forms": 49, "paths": 1173}, "r²SCAN": {"forms": 10, "paths": 9, "further_tops_looked_at": 7}}, "forms": [{"form": "A", "Sc": {"height_A": 0.03, "neighbours_A": {"Ir": [2.8, 2.8, 2.83, 2.86, 2.88, 2.89, 2.92, 2.94, 2.94, 2.95, 3.01, 3.02, 3.02]}, "next_atom_beyond_those_A": 3.74, "Voronoi_volume_A3": 17.6, "from_the_nearest_Ir_site_A": 0.09, "Bader_charge_e": 1.68}, "Ir_atom_farthest_off_a_site": {"height_A": 0.09, "neighbours_A": {"Ir": [2.39, 2.42, 2.52, 2.53, 2.53, 2.55, 2.59, 2.76], "Sc": [2.8]}, "next_atom_beyond_those_A": 3.09, "Voronoi_volume_A3": 13.1, "from_the_nearest_Ir_site_A": 2.12}, "Sc_to_that_A": 2.8, "host_atoms_well_off_their_sites": 1, "over_the_lowest_form_eV": {"r²SCAN": 0.0}}, {"form": "B", "Sc": {"height_A": 0.03, "neighbours_A": {"Ir": [2.8, 2.81, 2.87, 2.88, 2.88, 2.88, 2.89, 2.89, 2.89, 2.89, 2.97, 2.98]}, "next_atom_beyond_those_A": 3.67, "Voronoi_volume_A3": 17.6, "from_the_nearest_Ir_site_A": 0.01, "Bader_charge_e": 1.69}, "Ir_atom_farthest_off_a_site": {"height_A": 0.04, "neighbours_A": {"Ir": [2.4, 2.4, 2.52, 2.52, 2.52, 2.53, 2.63, 2.72, 2.72]}, "next_atom_beyond_those_A": 3.24, "Voronoi_volume_A3": 13.1, "from_the_nearest_Ir_site_A": 2.12}, "Sc_to_that_A": 4.62, "host_atoms_well_off_their_sites": 1, "over_the_lowest_form_eV": {"r²SCAN": 0.03}}, {"form": "C", "Sc": {"height_A": 0.03, "neighbours_A": {"Ir": [2.64, 2.78, 2.79, 2.86, 2.86, 2.86, 2.86, 2.99, 3.0, 3.0, 3.0, 3.02, 3.02]}, "next_atom_beyond_those_A": 3.8, "Voronoi_volume_A3": 17.0, "from_the_nearest_Ir_site_A": 0.1, "Bader_charge_e": 1.68}, "Ir_atom_farthest_off_a_site": {"height_A": 0.03, "neighbours_A": {"Ir": [2.4, 2.4, 2.53, 2.53, 2.53, 2.53, 2.72, 2.72], "Sc": [2.64]}, "next_atom_beyond_those_A": 3.26, "Voronoi_volume_A3": 13.2, "from_the_nearest_Ir_site_A": 2.1}, "Sc_to_that_A": 2.64, "host_atoms_well_off_their_sites": 1, "over_the_lowest_form_eV": {"r²SCAN": 0.09}}, {"form": "D", "Sc": {"height_A": 0.03, "neighbours_A": {"Ir": [2.81, 2.81, 2.82, 2.82, 2.87, 2.87, 2.97, 2.97, 2.97, 2.99, 2.99, 2.99, 3.0]}, "next_atom_beyond_those_A": 3.7, "Voronoi_volume_A3": 17.6, "from_the_nearest_Ir_site_A": 0.1, "Bader_charge_e": 1.68}, "Ir_atom_farthest_off_a_site": {"height_A": 0.03, "neighbours_A": {"Ir": [2.3, 2.39, 2.39, 2.56, 2.57, 2.72, 2.86, 2.87]}, "next_atom_beyond_those_A": 3.37, "Voronoi_volume_A3": 14.7, "from_the_nearest_Ir_site_A": 1.36}, "Sc_to_that_A": 5.27, "host_atoms_well_off_their_sites": 2, "over_the_lowest_form_eV": {"r²SCAN": 0.86}}, {"form": "E", "Sc": {"height_A": 1.15, "neighbours_A": {"Ir": [2.5, 2.55, 2.56, 2.59, 2.74, 2.76, 2.84, 2.84, 2.92, 3.09]}, "next_atom_beyond_those_A": 3.24, "Voronoi_volume_A3": 15.6, "from_the_nearest_Ir_site_A": 0.37, "Bader_charge_e": 1.59}, "Ir_atom_farthest_off_a_site": {"height_A": 0.14, "neighbours_A": {"Ir": [2.37, 2.43, 2.52, 2.58, 2.59, 2.61, 2.8, 2.85, 2.98], "Sc": [2.55]}, "next_atom_beyond_those_A": 3.41, "Voronoi_volume_A3": 13.4, "from_the_nearest_Ir_site_A": 2.05}, "Sc_to_that_A": 2.55, "host_atoms_well_off_their_sites": 1, "over_the_lowest_form_eV": {"r²SCAN": 1.0}}, {"form": "F", "Sc": {"height_A": 0.14, "neighbours_A": {"Ir": [2.39, 2.47, 2.53, 2.53, 2.57, 2.57, 2.58, 2.84, 2.84, 2.96]}, "next_atom_beyond_those_A": 3.27, "Voronoi_volume_A3": 13.4, "from_the_nearest_Ir_site_A": 2.1, "Bader_charge_e": 1.46}, "over_the_lowest_form_eV": {"r²SCAN": 1.9}}], "lowest_form_over_the_lowest_state_of_Sc_here_eV": {"r²SCAN": 1.77, "PBEsol": 1.75, "RPBE": 1.56}, "main_hops": [{"hop": 1, "between_forms": ["E", "one that isn't listed"], "atoms_that_move_A": [["Ir", 1.84], ["Ir", 1.14]], "Ir_at_the_top": {"height_A": 0.02, "neighbours_A": {"Ir": [2.35, 2.38, 2.53, 2.57, 2.66, 2.72, 2.78, 2.89], "Sc": [2.75]}, "next_atom_beyond_those_A": 3.08, "Voronoi_volume_A3": 13.9, "Bader_charge_e": -0.2}, "top_over_the_lowest_form_eV": {"r²SCAN": 2.2}}, {"hop": 2, "between_forms": ["E", "F"], "atoms_that_move_A": [["Ir", 2.07], ["Sc", 1.93]], "Sc_at_the_top": {"height_A": 0.48, "neighbours_A": {"Ir": [2.4, 2.55, 2.56, 2.56, 2.62, 2.68, 2.69, 2.87, 2.88]}, "next_atom_beyond_those_A": 3.16, "Voronoi_volume_A3": 14.5, "Bader_charge_e": 1.52}, "top_over_its_two_ends_eV": {"r²SCAN": [1.28, 0.37]}, "top_over_the_lowest_form_eV": {"r²SCAN": 2.27}}, {"hop": 3, "between_forms": ["F", "D"], "atoms_that_move_A": [["Ir", 2.87], ["Sc", 2.36], ["Ir", 1.34]], "Sc_at_the_top": {"height_A": 0.03, "neighbours_A": {"Ir": [2.42, 2.46, 2.46, 2.6, 2.6, 2.85, 2.86, 2.92, 2.93]}, "next_atom_beyond_those_A": 3.34, "Voronoi_volume_A3": 15.5, "Bader_charge_e": 1.53}, "top_over_its_two_ends_eV": {"r²SCAN": [0.76, 1.8]}, "top_over_the_lowest_form_eV": {"r²SCAN": 2.67}}], "lowest_route_along_[001]": {"hops_in_a_repeat": 4, "repeat_A": {"[001]": 3.85, "[1-20]": 0.0}, "highest_hop": 2, "migration_barrier_eV": {"r²SCAN": 2.27, "PBEsol": 2.27, "RPBE": 2.2}}, "lowest_route_along_[1-20]": {"hops_in_a_repeat": 4, "repeat_A": {"[001]": 1.92, "[1-20]": 4.3}, "highest_hop": 3, "migration_barrier_eV": {"r²SCAN": 2.67, "PBEsol": 2.7, "RPBE": 2.53}}}], "result": {"in the perfect crystal": {"carried_in_r²SCAN_by": "Sc in place of Ir, with one Ir vacancy", "activation_energy_eV": {"r²SCAN": 4.19, "PBEsol": 4.54, "RPBE": 3.91}}, "along [001]": {"carried_in_r²SCAN_by": "Sc in place of Ir, with one Ir vacancy", "activation_energy_eV": {"r²SCAN": 2.93, "PBEsol": 3.1, "RPBE": 2.72}}, "along [1-20]": {"carried_in_r²SCAN_by": "Sc in place of Ir, with one Ir vacancy", "activation_energy_eV": {"r²SCAN": 3.47, "PBEsol": 3.82, "RPBE": 3.24}}, "segregation_energy_eV_negative_if_bound": {"r²SCAN": -0.77, "PBEsol": -0.81, "RPBE": -0.79}, "easiest_top_over_the_lowest_state_in_the_perfect_crystal_eV": {"r²SCAN": 2.16, "PBEsol": 2.29, "RPBE": 1.93}, "easiest_direction_less_the_perfect_crystal_eV": {"r²SCAN": -1.25, "PBEsol": -1.44, "RPBE": -1.18}, "agreement": "The methods agree on the sign. In r²SCAN, PBEsol and RPBE the activation energy is lower along the boundary. They span 0.26 eV, or 18% of the largest.", "with_the_segregation_energy_counted": {"about": "That difference plus the segregation energy is the change in the activation energy of the flux of Sc, while it's dilute and in equilibrium with the perfect crystal. A strongly bound one soon fills its sites, and then gains less.", "easiest_direction_less_the_perfect_crystal_eV": {"r²SCAN": -2.03, "PBEsol": -2.25, "RPBE": -1.98}, "agreement": "The methods agree on the sign. In r²SCAN, PBEsol and RPBE that flux has a lower activation energy along the boundary. They span 0.27 eV, or 12% of the largest."}, "log10_rates": {"about": "The common logarithm of (kT/h) exp(−E/kT), per second, with that activation energy as E. The prefactor is assumed, and entropies and correlation are left out, so it may be off by a few powers of ten.", "at_100_C": {"easiest direction": {"r²SCAN": -26.7, "PBEsol": -29.0, "RPBE": -23.8, "spread": 5.2}, "perfect crystal": {"r²SCAN": -43.7, "PBEsol": -48.4, "RPBE": -39.9, "spread": 8.5}}, "at_400_C": {"easiest direction": {"r²SCAN": -8.8, "PBEsol": -10.1, "RPBE": -7.2, "spread": 2.9}, "perfect crystal": {"r²SCAN": -18.2, "PBEsol": -20.8, "RPBE": -16.1, "spread": 4.7}}}}, "structures": {"of": "Sc in place of Ir, with one Ir vacancy, at the boundary, relaxed in r²SCAN", "cell_A": [[9.6125, 4.2988, 0.0], [0.0, 8.5976, 0.0], [0.0, 0.0, 26.6006]], "boundary_at_z_A": 13.3, "symbols": "Ir Ir Ir Ir Ir Ir Ir Ir Ir Ir Ir Ir Ir Ir Ir Ir Ir Ir Ir Ir Ir Ir Ir Ir Ir Ir Ir Ir Ir Ir Ir Ir Ir Ir Ir Ir Ir Ir Ir Ir Ir Ir Ir Ir Ir Ir Ir Ir Ir Ir Ir Ir Ir Ir Ir Ir Ir Ir Ir Ir Ir Ir Ir Ir Ir Ir Ir Ir Ir Ir Ir Ir Ir Ir Ir Ir Ir Ir Ir Ir Ir Ir Ir Ir Ir Ir Ir Ir Ir Ir Ir Ir Ir Ir Ir Ir Ir Ir Ir Ir Ir Ir Ir Ir Ir Ir Ir Ir Ir Ir Ir Ir Ir Ir Ir Ir Ir Ir Ir Ir Ir Ir Ir Ir Ir Ir Ir Ir Ir Ir Ir Ir Ir Ir Ir Ir Ir Ir Ir Ir Ir Ir Ir Ir Ir Ir Ir Ir Sc", "lowest_form_A": [[3.84, 0.48, 1.17], [3.84, 3.02, 1.84], [3.84, 3.0, 24.7], [3.84, 0.45, 25.37], [1.92, 2.21, 26.58], [5.77, 4.78, 1.17], [5.77, 7.32, 1.84], [5.77, 7.3, 24.7], [5.77, 4.75, 25.37], [3.84, 6.51, 26.58], [7.69, 9.08, 1.17], [7.69, 11.62, 1.84], [7.69, 11.59, 24.7], [7.69, 9.05, 25.37], [5.77, 10.81, 26.58], [9.61, 4.78, 1.17], [9.61, 7.32, 1.84], [9.61, 7.3, 24.7], [9.61, 4.75, 25.37], [7.69, 6.51, 26.58], [11.54, 9.08, 1.17], [11.54, 11.62, 1.84], [11.54, 11.59, 24.7], [11.54, 9.05, 25.37], [9.61, 10.81, 26.58], [1.92, 1.3, 2.76], [1.92, 3.86, 3.65], [3.84, 2.16, 4.46], [1.92, 0.44, 5.34], [1.92, 3.02, 6.26], [3.84, 1.31, 7.03], [3.84, 3.89, 7.96], [1.92, 2.19, 8.86], [3.83, 0.48, 9.62], [3.79, 3.03, 10.61], [1.92, 1.32, 11.42], [3.98, 2.01, 13.27], [1.92, 1.3, 15.12], [3.79, 3.02, 15.93], [3.84, 0.46, 16.92], [1.92, 2.17, 17.68], [3.84, 3.87, 18.59], [3.84, 1.29, 19.51], [1.92, 3.0, 20.28], [1.92, 0.42, 21.2], [3.84, 2.14, 22.08], [1.92, 3.83, 22.89], [1.92, 1.27, 23.78], [3.84, 5.6, 2.76], [3.84, 8.16, 3.65], [5.77, 6.46, 4.47], [3.85, 4.73, 5.35], [3.85, 7.31, 6.25], [5.78, 5.61, 7.04], [5.76, 8.19, 7.92], [3.84, 6.46, 8.82], [5.76, 4.76, 9.61], [5.78, 7.33, 10.49], [3.85, 5.6, 11.43], [3.88, 8.15, 12.06], [5.79, 6.39, 13.27], [3.88, 8.14, 14.48], [3.85, 5.59, 15.11], [5.78, 7.31, 16.05], [5.76, 4.74, 16.92], [3.84, 6.44, 17.72], [5.76, 8.17, 18.61], [5.78, 5.59, 19.5], [3.85, 7.29, 20.29], [3.85, 4.71, 21.19], [5.77, 6.43, 22.08], [3.84, 8.13, 22.88], [3.84, 5.57, 23.77], [5.77, 9.9, 2.75], [5.77, 12.46, 3.65], [7.69, 10.76, 4.47], [5.76, 9.03, 5.34], [5.76, 11.62, 6.24], [7.68, 9.91, 7.04], [7.69, 12.49, 7.92], [5.76, 10.77, 8.79], [7.7, 9.06, 9.61], [7.68, 11.63, 10.49], [5.78, 9.9, 11.38], [5.76, 12.44, 12.07], [7.67, 10.69, 13.27], [5.76, 12.42, 14.47], [5.78, 9.89, 15.16], [7.68, 11.61, 16.05], [7.7, 9.04, 16.92], [5.76, 10.75, 17.75], [7.69, 12.47, 18.62], [7.68, 9.89, 19.5], [5.76, 11.6, 20.3], [5.76, 9.01, 21.2], [7.69, 10.73, 22.07], [5.77, 12.44, 22.89], [5.77, 9.88, 23.78], [7.69, 5.6, 2.75], [7.69, 8.16, 3.65], [9.61, 6.46, 4.47], [7.69, 4.73, 5.34], [7.7, 7.32, 6.24], [9.62, 5.61, 7.03], [9.62, 8.19, 7.95], [7.7, 6.47, 8.79], [9.62, 4.77, 9.62], [9.67, 7.33, 10.61], [7.68, 5.6, 11.38], [7.7, 8.14, 12.07], [9.48, 6.31, 13.27], [7.7, 8.12, 14.47], [7.68, 5.59, 15.16], [9.67, 7.32, 15.93], [9.62, 4.76, 16.92], [7.7, 6.45, 17.75], [9.62, 8.17, 18.59], [9.62, 5.59, 19.51], [7.7, 7.3, 20.3], [7.69, 4.71, 21.2], [9.61, 6.44, 22.08], [7.69, 8.14, 22.89], [7.69, 5.58, 23.78], [9.61, 9.9, 2.76], [9.61, 12.46, 3.65], [11.54, 10.75, 4.49], [9.61, 9.03, 5.35], [9.61, 11.61, 6.25], [11.54, 9.9, 7.06], [11.54, 12.49, 7.94], [9.62, 10.76, 8.82], [11.54, 9.05, 9.7], [11.53, 11.59, 10.55], [9.6, 9.9, 11.43], [9.58, 12.45, 12.06], [11.54, 10.86, 13.27], [9.58, 12.44, 14.48], [9.6, 9.89, 15.11], [11.54, 11.58, 15.99], [11.54, 9.04, 16.84], [9.62, 10.74, 17.72], [11.54, 12.47, 18.61], [11.54, 9.88, 19.48], [9.61, 11.59, 20.29], [9.61, 9.01, 21.19], [11.54, 10.73, 22.05], [9.61, 12.43, 22.88], [9.61, 9.87, 23.78], [1.92, 3.83, 13.27]], "top_of_the_easiest_route_A": [[3.84, 0.48, 1.17], [3.84, 3.02, 1.84], [3.84, 3.0, 24.7], [3.84, 0.45, 25.37], [1.92, 2.21, 26.58], [5.77, 4.78, 1.17], [5.77, 7.32, 1.84], [5.77, 7.3, 24.7], [5.77, 4.75, 25.37], [3.84, 6.51, 26.58], [7.69, 9.08, 1.17], [7.69, 11.62, 1.84], [7.69, 11.59, 24.7], [7.69, 9.05, 25.37], [5.77, 10.81, 26.58], [9.61, 4.78, 1.17], [9.61, 7.32, 1.84], [9.61, 7.3, 24.7], [9.61, 4.75, 25.37], [7.69, 6.51, 26.58], [11.54, 9.08, 1.17], [11.54, 11.62, 1.84], [11.54, 11.59, 24.7], [11.54, 9.05, 25.37], [9.61, 10.81, 26.58], [1.92, 1.3, 2.76], [1.92, 3.87, 3.66], [3.84, 2.17, 4.47], [1.91, 0.45, 5.34], [1.92, 3.04, 6.25], [3.83, 1.33, 7.04], [3.83, 3.91, 7.94], [1.92, 2.21, 8.83], [3.83, 0.48, 9.66], [3.83, 3.06, 10.57], [1.94, 1.34, 11.49], [1.84, 3.9, 12.33], [4.04, 2.33, 13.19], [3.74, 2.87, 15.91], [3.83, 0.34, 16.83], [1.89, 2.15, 17.65], [3.86, 3.85, 18.59], [3.83, 1.27, 19.47], [1.93, 2.98, 20.28], [1.92, 0.4, 21.19], [3.85, 2.12, 22.07], [1.93, 3.82, 22.88], [1.92, 1.27, 23.79], [3.84, 5.6, 2.76], [3.84, 8.17, 3.66], [5.77, 6.47, 4.46], [3.84, 4.75, 5.34], [3.84, 7.33, 6.25], [5.76, 5.63, 7.02], [5.75, 8.21, 7.94], [3.83, 6.49, 8.84], [5.73, 4.8, 9.59], [5.74, 7.35, 10.54], [3.83, 5.63, 11.53], [3.85, 8.25, 12.26], [5.91, 6.36, 13.24], [3.93, 7.42, 14.62], [3.35, 4.8, 14.26], [5.92, 7.27, 16.08], [5.8, 4.72, 16.95], [3.88, 6.42, 17.72], [5.78, 8.14, 18.63], [5.78, 5.57, 19.51], [3.85, 7.29, 20.3], [3.86, 4.7, 21.19], [5.78, 6.43, 22.09], [3.85, 8.12, 22.88], [3.85, 5.56, 23.78], [5.77, 9.9, 2.76], [5.76, 12.46, 3.66], [7.68, 10.77, 4.47], [5.76, 9.04, 5.35], [5.76, 11.63, 6.26], [7.68, 9.93, 7.04], [7.68, 12.51, 7.93], [5.74, 10.78, 8.82], [7.68, 9.07, 9.62], [7.68, 11.64, 10.47], [5.78, 9.92, 11.44], [5.85, 12.52, 12.06], [7.67, 10.68, 13.27], [5.81, 12.39, 14.52], [5.76, 9.79, 15.11], [7.66, 11.53, 16.09], [7.7, 9.01, 16.96], [5.71, 10.7, 17.71], [7.7, 12.43, 18.63], [7.68, 9.87, 19.52], [5.77, 11.57, 20.28], [5.76, 9.0, 21.2], [7.69, 10.72, 22.08], [5.77, 12.42, 22.88], [5.77, 9.87, 23.79], [7.69, 5.6, 2.76], [7.69, 8.17, 3.65], [9.61, 6.47, 4.46], [7.69, 4.74, 5.34], [7.69, 7.34, 6.24], [9.6, 5.63, 7.03], [9.62, 8.21, 7.95], [7.67, 6.49, 8.79], [9.63, 4.8, 9.6], [9.62, 7.34, 10.56], [7.66, 5.62, 11.32], [7.65, 8.18, 12.13], [9.5, 6.35, 13.11], [7.92, 7.99, 14.57], [7.73, 5.53, 15.18], [10.58, 7.43, 15.2], [9.63, 4.74, 16.89], [7.74, 6.41, 17.76], [9.62, 8.15, 18.6], [9.63, 5.58, 19.49], [7.7, 7.28, 20.29], [7.7, 4.7, 21.21], [9.61, 6.42, 22.07], [7.69, 8.13, 22.89], [7.69, 5.57, 23.78], [9.61, 9.9, 2.76], [9.61, 12.46, 3.66], [11.53, 10.76, 4.48], [9.61, 9.05, 5.34], [9.61, 11.63, 6.26], [11.53, 9.92, 7.06], [11.54, 12.51, 7.94], [9.62, 10.78, 8.83], [11.53, 9.07, 9.71], [11.55, 11.66, 10.56], [9.56, 9.91, 11.42], [9.57, 12.5, 12.05], [11.34, 10.81, 13.21], [9.51, 12.34, 14.49], [9.59, 9.88, 15.18], [11.48, 11.55, 16.09], [11.6, 9.02, 16.91], [9.61, 10.69, 17.77], [11.54, 12.46, 18.6], [11.56, 9.86, 19.48], [9.61, 11.58, 20.29], [9.62, 9.0, 21.2], [11.54, 10.72, 22.07], [9.62, 12.42, 22.89], [9.62, 9.86, 23.76], [2.18, 0.9, 14.42]]}, "notes_on_the_results": {"doubts": ["For Sc as an interstitial, or on a site beside an interstitial Ir atom, at the boundary: its highest hop along [1-20] moves 3 atoms at once, by 6.6 Å in all, in a cell only 8.6 Å wide, so its barrier may depend on that width."]}, "run_times": ["search for forms and paths on the learned potential PET-MAD, 28 runs (107 to 151 atoms): 3 to 3,246 s each on 8 vCPUs (AMD EPYC, Intel Xeon).", "search for forms and paths on the learned potential PET-MAD, 2 runs (149 to 151 atoms): 4,606 to 5,869 s each on 16 vCPUs (AMD EPYC, Intel Xeon).", "force constants on the learned potential PET-MAD, from which DFT's optimiser starts, 25 runs (149 to 151 atoms): 47 to 261 s each on 8 vCPUs (AMD EPYC, Intel Xeon).", "r²SCAN relaxations of forms, paths and saddles in the DFT code, 34 runs (149 to 151 atoms): 14 to 156 s each on one H100.", "r²SCAN single point, with a search for lower electronic states, in the DFT code, 31 runs (107 to 151 atoms): 40 to 92 s each on one H100.", "PBEsol stresses of the perfect crystal, for its lattice, in the DFT code (1 atoms): 5 s on 16 vCPUs (AMD EPYC).", "PBEsol single point, with a search for lower electronic states, in the DFT code, 9 runs (149 to 151 atoms): 24 to 37 s each on one H100.", "RPBE stresses of the perfect crystal, for its lattice, in the DFT code (1 atoms): 5 s on 16 vCPUs (AMD EPYC).", "RPBE single point, with a search for lower electronic states, in the DFT code, 9 runs (149 to 151 atoms): 25 to 29 s each on one H100.", "r²SCAN single point, with a search for lower electronic states, in the DFT code, 2 runs (108 to 150 atoms): 49 to 64 s each on one H200.", "PBEsol single point, with a search for lower electronic states, in the DFT code (150 atoms): 23 s on one H200.", "RPBE single point, with a search for lower electronic states, in the DFT code (150 atoms): 28 s on one H200.", "r²SCAN relaxations of forms, paths and saddles in the DFT code, 7 runs (107 to 108 atoms): 397 to 956 s each on 8 vCPUs (AMD EPYC 9755).", "PBEsol single point, with a search for lower electronic states, in the DFT code, 4 runs (107 to 108 atoms): 218 to 266 s each on 8 vCPUs (AMD EPYC, AMD EPYC 9755).", "RPBE single point, with a search for lower electronic states, in the DFT code, 4 runs (107 to 108 atoms): 258 to 448 s each on 8 vCPUs (AMD EPYC, AMD EPYC 9755)."]}